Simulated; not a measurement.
{"film": "amorphous InGaZnO₄ (cooled at 3 K/ps)", "defect": "one added H", "method": "Plane-wave PAW DFT in VASP 6.6.1, with the potentials In_d, Ga_d_GW, Zn, O and H, at 450 eV, in a periodic amorphous cell of about 72 metal atoms, made self-consistent at the one k-point (¼, ¼, ¼). Each run begins with a rough one in PBEsol, which in a charged cell gives a BRMIX warning, as it starts from neutral atoms. Every run is a single point at a structure that r²SCAN relaxed in our DFT code, in a cell that a learned potential had quenched. A defect's structure is a minimum from a search about one site. It needn't be the lowest there, nor its charge the stable one. The cell has one defect for about 100 O, and a uniform background cancels any charge. Its O are matched to the perfect film's by the least movement, which also names any vacant site, and a distance from the defect is from the nearest of that site and its H. r²SCAN and LAK are meta-GGAs, and HSE06 is a screened hybrid. A quadrupole coupling, as NMR sees it, is C_Q = eQV_zz/h, where V_zz is the largest principal value in size of the electric field gradient at the nucleus, with the atoms at rest and no spin. η is that tensor's asymmetry, from 0 to 1, and near 1 the sign of C_Q means little. Q is 2.85783 for ²H, −25.58 for ¹⁷O, 772 for ¹¹⁵In, 107 for ⁷¹Ga and 122 for ⁶⁷Zn, in mb (Pyykkö, Mol. Phys. 116, 1328, 2018), the last good to 8%. The cores are frozen, so their polarisation is left out. The atoms described are any H, any hydroxyl's O, the nearest metal to any H on metal and, where electrons are trapped, the nearby metal or pair of metals whose spheres gain most s electrons in r²SCAN. Beside an H, those must also match the metals that hold the electrons in our DFT code. If that leaves no O or no metal, the most changed one is added, which is that within 4 Å whose 1s level the defect moves most, up or down. In, Ga and Zn count as bonded to O within 2.65, 2.35 and 2.5 Å, and to H within 2.45, 2.2 and 2.25, and H to O within 1.3.", "film's_making": "The film is modelled by 8 cubic, periodic and stoichiometric cells of 168 atoms, with no surface and no hydrogen of their own. A learned potential cooled each from a melt, at 3 K/ps from 1,900 to 700 K, at no pressure. r²SCAN relaxed the cells to zero pressure, though a cube keeps a shear stress of about 1 GPa, and aged them: it put a vacancy (neutral, and +2) or a proton at each O, or a hydride beside each metal atom, relaxed, undid that and relaxed again, and kept any form that was over 0.04 eV lower with no O–O or metal–metal bond. A wider search can still find lower ones. A sputtered or ALD film isn't made so, and its structure may differ.", "known_errors": "Against PySCF's r²SCAN with all electrons in 11 small molecules, the gradients at In, Ga and Zn were on average 10 to 12% too small with the usual potentials, and 2 to 4% with semicore ones, which free the next s and p shells. With either they were about 4% too small at O, and 3% too large at H. In four cells of amorphous InGaZnO₄, semicore potentials raised In's by 10%, Ga's by 9% and Zn's by 4%. No value here is corrected for that. In five defects' cells with the usual potentials, a cutoff of 600 eV or four k-points moved an element's in r²SCAN by under 1% on average. No larger cell was tried, and no second code has repeated a film.", "lab_check": "Against seven measured couplings of Zn, Ga and O in crystalline oxides and hydroxides, r²SCAN's median miss was 20%, which misses our bar of 15%, LAK's 20% and HSE06's 18%. r²SCAN's were 20 to 26% too small at three Ga, 43% at the one Zn, and up to 17% too large at three O. With semicore potentials, which we tried afterwards, its median miss was 18%. We found none at In or H, or in a film.", "series": "Quadrupole couplings: added H atoms in amorphous InGaZnO₄ (cooled at 3 K/ps)", "cell": {"name": "cell 1, site 114", "atoms_with_no_defect": "In24 Ga24 Zn24 O96", "side_Å": 12.86, "film's_density_g/cm³": 5.88}, "charge": "−1", "hydrogen_is": "a hydroxyl", "atoms_within_4_Å_of_the_defect_or_described_below,_by_their_numbers_in_this_cell,_xyz_in_Å": "H 168: 0.00 0.00 0.00; O 128: -0.36 0.92 -0.01; O 97: 0.73 -1.70 -0.28; Zn 65: -2.20 0.44 -0.59; Zn 55: 0.86 2.10 -1.21; Zn 64: 0.25 1.95 1.69; O 101: -1.29 -1.70 1.54; In 4: 2.49 -0.74 -0.81; O 83: 1.74 0.67 -2.15; Zn 63: 0.56 -2.34 1.60; O 114: -2.65 -1.42 -1.09; O 93: -0.90 0.95 3.05; O 150: 1.81 2.90 0.31; In 12: 2.12 -0.49 2.69; O 94: 3.37 0.24 0.87; Ga 33: 0.61 -3.10 -1.52; Ga 44: -2.39 -2.60 0.39; Ga 36: -1.65 -0.78 3.05; O 82: -3.52 1.02 0.64; O 162: 1.71 1.61 2.96; O 79: -2.88 1.48 -2.18; O 109: 2.12 -2.06 -2.58", "about_this_form": ["Its H is bonded as at charge +1, and metals nearby trap the two further electrons. Except in Ga-rich films with no In, such forms nearly always lie over their site's form at +1 in HSE06, even with the Fermi level at the conduction edge.", "The film doesn't go back once this defect is undone, so its changes include a lasting rearrangement."], "nuclei": [{"nucleus": "²H of atom 168", "is": "a hydroxyl's H", "neighbours_(and_how_many_O_each_metal_has)": "nearest O at 0.988 and 1.87 Å; its O has Zn at 1.99 Å (4 O), Zn at 2.07 Å (4 O), Zn at 2.08 Å (5 O)", "C_Q_MHz": {"r²SCAN": 0.228, "LAK": 0.226, "HSE06": 0.228}, "η": {"r²SCAN": 0.07, "LAK": 0.07, "HSE06": 0.07}}, {"nucleus": "¹⁷O of atom 128", "is": "a hydroxyl's O", "neighbours_(and_how_many_O_each_metal_has)": "Zn at 1.99 Å (4 O), Zn at 2.07 Å (4 O), Zn at 2.08 Å (5 O); H at 0.988 Å", "from_the_defect_Å": 0.99, "in_the_perfect_film": "Zn at 1.92 Å (4 O), Zn at 1.94 Å (5 O), Zn at 1.98 Å (4 O), In at 2.36 Å (6 O)", "moved_from_there_Å": 0.35, "in_the_perfect_film_in_r²SCAN": {"C_Q_MHz": -2.36, "η": 0.43}, "C_Q_MHz": {"r²SCAN": -4.85, "LAK": -5.15, "HSE06": -4.91}, "η": {"r²SCAN": 0.84, "LAK": 0.76, "HSE06": 0.84}}, {"nucleus": "¹¹⁵In of atom 12", "is": "a metal with a share of the trapped electrons", "neighbours": "O at 2.16, 2.30, 2.33 and 2.42 Å; nearest metal Zn at 2.66 Å", "from_the_defect_Å": 3.46, "in_the_perfect_film": "O at 2.06, 2.12, 2.16, 2.23, 2.23 and 2.24 Å; nearest metal Ga at 3.02 Å", "moved_from_there_Å": 0.65, "s_electrons_gained_in_r²SCAN": 0.2, "in_the_perfect_film_in_r²SCAN": {"C_Q_MHz": -191, "η": 0.56}, "C_Q_MHz": {"r²SCAN": -298, "LAK": -311, "HSE06": -315}, "η": {"r²SCAN": 0.27, "LAK": 0.26, "HSE06": 0.28}}], "other_atoms_within_4_Å": {"columns": "the atom (and its neighbours), its distance from the defect in Å, C_Q in MHz in the perfect film in r²SCAN, the same here in r²SCAN, LAK and HSE06, and η here in r²SCAN", "rows": ["O 97 (InGaZn, was In2Zn) 1.87 5.12 2.69 2.46 2.80 0.89", "Zn 65 (4 O) 2.32 36.7 11.2 11.2 11.4 0.48", "Zn 55 (4 O) 2.57 -15.7 20.0 20.4 20.7 0.71", "Zn 64 (5 O) 2.59 -19.1 7.1 7.3 7.2 0.21", "O 101 (Ga2Zn) 2.63 4.76 5.06 4.69 5.25 0.71", "In 4 (5 O, was 6 O) 2.72 238 152 151 159 0.91", "O 83 (In3Zn) 2.84 1.62 1.65 1.53 1.73 0.52", "Zn 63 (3 O, was 4 O) 2.89 33.0 7.7 8.1 7.8 0.82", "O 114 (InGaZn2) 3.20 3.67 3.19 3.00 3.32 0.65", "O 93 (InGaZn2) 3.32 2.81 2.50 2.33 2.63 0.86", "O 150 (InZn3) 3.43 3.39 3.22 3.00 3.36 0.57", "O 94 (In4) 3.49 -2.51 2.77 2.64 2.93 0.70", "Ga 33 (5 O, was 4 O) 3.51 19.6 -8.8 -8.8 -9.0 0.84", "Ga 44 (5 O) 3.55 -13.1 -12.6 -12.7 -12.9 0.81", "Ga 36 (4 O) 3.55 19.7 17.9 17.8 18.4 0.27", "O 82 (In2Zn) 3.73 5.02 4.74 4.36 5.00 0.39", "O 162 (InGaZn2) 3.78 -2.98 -3.12 -2.97 -3.23 0.64", "O 79 (Ga2Zn, was InGa2Zn) 3.90 3.20 5.26 5.01 5.40 0.27", "O 109 (In2GaZn, was In2Ga) 3.92 3.61 2.91 2.74 3.00 0.18"]}, "run_times": ["r²SCAN ground state, with core levels and field gradients, in VASP, 2 runs (168 to 169 atoms): 445 to 471 s each on 16 vCPUs (Intel Xeon).", "LAK ground state, with core levels and field gradients, in VASP (169 atoms): 892 s on 16 vCPUs (AMD EPYC).", "HSE06 ground state, with core levels and field gradients, in VASP (169 atoms): 3,525 s on 16 vCPUs (Intel Xeon)."]}